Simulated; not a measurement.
{"formula": "BaTiAs2", "space_group": "Cmcm", "property": "phonon spectrum", "method": {"name": "harmonic phonons by finite displacements in r²SCAN+rVV10", "program": "Our DFT code for the forces and phonopy 4.13 for the interpolation, with our own scripts for the force constants and sums", "known_error": "In our tests of r²SCAN, 11 of 136 crystals with a measured structure had an imaginary mode, and in 7 crystals whose lowest mode was at 20i to 73i cm⁻¹, VASP's lay within 9 cm⁻¹ of it."}, "notes": ["The force constants are from frozen waves at 6 distinct wavevectors, on a superlattice that is at least 8 Å across. The softest waves were calculated again with more k-points.", "The electrons are smeared by 0.15 eV, which weakens any anomaly that comes from the Fermi surface.", "The zone's boundary is listed only where a wave doubles the cell.", "In a metal an imaginary mode can depend on the functional: in our test on a compound without moments, one of about 70i cm⁻¹ in r²SCAN was a real 75 in PBEsol.", "The k-points can move a metal's low modes far: in our tests a denser mesh raised one by half in one metal, and made a large imaginary one real in another.", "The dispersion's lines are in the reciprocal axes of the conventional cell, and run from Γ up to the wave that doubles the primitive cell. A point with * is interpolated, which is least sure for the lowest branches, and can make a real mode imaginary. On a superlattice under 10 Å across, a low mode with * can be off by half or more, as one was in our test of HfVGe.", "A negative frequency is an imaginary one.", "Wavevectors q are in the reciprocal axes of the conventional cell. After ≡ comes the shortest equivalent one."], "caution": "Some of these results are doubtful; see the notes after them.", "values": {"has_imaginary_modes": true, "most_imaginary_frequency_cm-1": -18, "most_imaginary_at": "q = (1, 0, 0) ≡ (0, 1, 0)", "highest_frequency_cm-1": 329, "optical_frequencies_at_gamma_cm-1": [30, 54, 71, 76, 78, 86, 92, 98, 106, 114, 117, 125, 136, 140, 163, 246, 255, 270, 291, 320, 325], "frequencies_at_zone_boundary_cm-1": {"q = (1, 0, 0) ≡ (0, 1, 0)": [-18, 25, 36, 44, 51, 68, 73, 79, 93, 97, 98, 100, 112, 122, 124, 134, 139, 163, 248, 254, 268, 290, 326, 329], "q = (0, 0, 1/2)": [48, 48, 64, 64, 79, 79, 83, 83, 102, 102, 109, 109, 118, 118, 152, 152, 199, 199, 230, 230, 288, 288, 326, 326], "q = (1/2, 1/2, 1/2)": [50, 50, 68, 68, 77, 77, 87, 87, 99, 99, 112, 112, 129, 129, 177, 177, 193, 193, 230, 230, 287, 287, 323, 323], "q = (1, 0, 1/2) ≡ (0, 1, 1/2)": [50, 50, 64, 64, 85, 85, 86, 86, 94, 94, 107, 107, 129, 129, 145, 145, 198, 198, 230, 230, 287, 287, 327, 327], "q = (1/2, 1/2, 0)": [57, 60, 67, 68, 81, 81, 84, 85, 93, 100, 104, 105, 115, 117, 124, 132, 211, 212, 254, 254, 277, 278, 315, 319]}, "dispersion_cm-1": {"(ζ, 0, 0)": {"ζ = 0": [0, 0, 0, 30, 54, 71, 76, 78, 86, 92, 98, 106, 114, 117, 125, 136, 140, 163, 246, 255, 270, 291, 320, 325], "ζ = 1/4*": [28, 43, 54, 64, 66, 76, 78, 80, 91, 102, 104, 107, 114, 115, 128, 135, 164, 192, 249, 255, 277, 283, 317, 321], "ζ = 1/2*": [54, 63, 67, 68, 80, 82, 83, 85, 92, 100, 100, 110, 115, 115, 125, 132, 211, 212, 254, 254, 277, 278, 315, 319], "ζ = 3/4*": [43, 46, 50, 56, 65, 78, 83, 91, 93, 94, 104, 108, 109, 119, 130, 133, 163, 191, 250, 255, 277, 283, 321, 324], "ζ = 1": [-18, 25, 36, 44, 51, 68, 73, 79, 93, 97, 98, 100, 112, 122, 124, 134, 139, 163, 248, 254, 268, 290, 326, 329]}, "(0, ζ, 0)": {"ζ = 0": [0, 0, 0, 30, 54, 71, 76, 78, 86, 92, 98, 106, 114, 117, 125, 136, 140, 163, 246, 255, 270, 291, 320, 325], "ζ = 1/4*": [-9, 7, 15, 33, 52, 73, 75, 77, 88, 92, 98, 105, 114, 118, 125, 136, 140, 163, 247, 255, 269, 291, 321, 325], "ζ = 1/2*": [-14, 14, 30, 38, 46, 75, 76, 76, 93, 93, 97, 102, 113, 120, 124, 135, 139, 163, 247, 255, 269, 290, 323, 327], "ζ = 3/4*": [-17, 21, 40, 42, 44, 71, 74, 78, 93, 97, 97, 100, 112, 121, 124, 134, 139, 163, 247, 254, 268, 290, 325, 329], "ζ = 1": [-18, 25, 36, 44, 51, 68, 73, 79, 93, 97, 98, 100, 112, 122, 124, 134, 139, 163, 248, 254, 268, 290, 326, 329]}, "(0, 0, ζ)": {"ζ = 0": [0, 0, 0, 30, 54, 71, 76, 78, 86, 92, 98, 106, 114, 117, 125, 136, 140, 163, 246, 255, 270, 291, 320, 325], "ζ = 1/8*": [9, 21, 36, 36, 62, 73, 81, 82, 88, 91, 97, 107, 118, 123, 124, 140, 143, 163, 247, 251, 272, 291, 321, 325], "ζ = 1/4*": [23, 40, 49, 54, 72, 72, 86, 89, 93, 97, 99, 116, 121, 121, 123, 153, 161, 170, 241, 248, 277, 291, 323, 325], "ζ = 3/8*": [37, 55, 56, 60, 75, 79, 85, 87, 100, 101, 102, 116, 119, 120, 139, 159, 173, 204, 223, 243, 283, 291, 325, 326], "ζ = 1/2": [48, 48, 64, 64, 79, 79, 83, 83, 102, 102, 109, 109, 118, 118, 152, 152, 199, 199, 230, 230, 288, 288, 326, 326]}}, "density_of_states": {"bin_width_cm-1": 20, "percent_of_modes": [0, 2, 8, 13, 16, 13, 10, 3, 3, 3, 3, 3, 5, 2, 6, 2, 7], "percent_imaginary": 0.1}, "mean_frequency_cm-1": null, "zero_point_energy_meV_per_atom": null, "vibrational_entropy_J_per_K_mol_atoms": null, "isochoric_heat_capacity_J_per_K_mol_atoms": null}, "structure": {"cell": {"a": 4.455, "b": 18.25, "c": 5.128}, "sites": [["Ba", "4c", 0, 0.084, 0.25], ["Ti", "4c", 0, 0.2942, 0.25], ["As", "4c", 0, 0.4246, 0.25], ["As", "4c", 0, 0.729, 0.25]], "relaxed_in": "r²SCAN+rVV10", "starting_structure": "a calculated one from the Open Quantum Materials Database"}, "ground_state": {"method": "r²SCAN+rVV10", "program": "our DFT code", "energy_above_hull_meV_per_atom": 63, "magnetic_order": "none"}, "notes_on_the_results": {"notes": ["There are imaginary modes at 1 of the 6 wavevectors that were calculated. The lowest calculated mode is 18i cm⁻¹ at the zone-boundary point q = (1, 0, 0) ≡ (0, 1, 0). It has 49% of its kinetic energy on Ba, 40% on As and 11% on Ti, and moves the atoms mostly along a. So the crystal, as calculated, would probably distort at 0 K, unless zero-point motion prevents it. Heat can make such a structure stable, which harmonic phonons can't show.", "The sums over the modes don't count as values, since they need every mode to be real. With every imaginary mode taken as a real one of the same size, the sums over the zone give a mean frequency of 148 cm⁻¹, a zero-point energy of 27.5 meV per atom, and at 298 K an entropy of 38.6 and a heat capacity of 23.6 J/(K·mol of atoms). The lowest gap in the spectrum runs from 255 to 268 cm⁻¹.", "It's calculated as a metal, without LO–TO splitting, so if the real crystal has a gap, the top of each band of modes may be too low.", "The remaining notes are on the crystal's structure and ground state.", "The ground state's bands, in r²SCAN+rVV10, touch or overlap only slightly, and that functional can close a real gap."]}, "run_times": {"this_property": ["Our DFT code, r²SCAN+rVV10 single point, 40 runs: from 16 s (8 atoms, 512 k-points) to 4.0 min (16 atoms, 640 k-points) on 16 vCPUs, summing to 45 min.", "phonopy, phonon spectrum and thermal properties from given force constants (8 atoms): 1 s on 4 vCPUs (AMD EPYC).", "phonopy, phonon density of states from given force constants (8 atoms): 1 s on 4 vCPUs (AMD EPYC).", "phonopy, phonon dispersion from given force constants (8 atoms): 1 s on 4 vCPUs (AMD EPYC).", "Together these used 12 vCPU-hours."]}}